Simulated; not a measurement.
{"formula": "YFeBN", "space_group": "P4/nmm", "property": "orbital make-up of the electronic states", "method": {"name": "r²SCAN, with Löwdin's projections of the states", "program": "our DFT code", "known_error": "In our tests on 61 crystals, our DFT code and VASP agreed within 0.05 eV on a centre and 1 point on a share nine times in ten, but another choice of orbitals often changes a share by 10 to 60% of itself, and typically moves a centre by 0.1 eV, or by 0.3 for an early metal's d and 0.7 for a metal's p."}, "notes": ["Our DFT code projects the states on free atoms' orbitals, made orthogonal by Löwdin's method, and our own script averages over energy, so counts and shares are approximate.", "A shell's centre is the mean energy of the middle 80% of its filled states, over all its element's atoms, and its marks are the means around their 10% and 90% points. Its count includes its share of the bonds, so a formally empty shell has one too.", "What a shell has below the lowest energy that is counted, as in the 2s bands of N, O and F, is left out, so its count can be short.", "Energies are from the Fermi level, and states are counted down to −12 eV. A shell may have gaps between its marks, so its centre is a mean and needn't be a level. Weight in a distant band can pull a mark far out, and the centre too.", "Densities of states are of both spins, and are converged to about 5%, except beside narrow peaks and in dips. Those at the Fermi level are averaged over about 0.1 eV, so beside a steep edge they take in its tail.", "The rest of the states lies in shells that aren't named, such as most elements' outer s, or in no orbital, as between the atoms. Most metals' empty p shells aren't projected on, so their neighbours' counts and shares take in part of that weight.", "The d shell of Y is wide enough to take in part of the neighbours' states, so its weight in the filled states and at the Fermi level can be too high.", "The remaining notes are on the crystal's structure and ground state.", "r²SCAN can give a metal moments that are too large, or that the real one lacks, and can choose the wrong order."], "structure": {"origin_choice": 2, "cell": {"a": 3.445, "c": 7.796}, "sites": [["Y", "2c", 0.25, 0.25, 0.334], ["Fe", "2a", 0.75, 0.25, 0], ["B", "2c", 0.25, 0.25, 0.8277], ["N", "2c", 0.25, 0.25, 0.6396]], "relaxed_in": "r²SCAN", "starting_structure": "a calculated one from the Alexandria database"}, "values": {"filled_shells": {"Y 4d": {"electrons_per_atom": 1.7, "centre_eV": -3.8, "lower_mark_eV": -7.4, "upper_mark_eV": -0.8}, "Fe 3d": {"electrons_per_atom": 6.8, "centre_eV": -2.3, "lower_mark_eV": -4.6, "upper_mark_eV": -0.8}, "B 2p": {"electrons_per_atom": 2.3, "centre_eV": -4.2, "lower_mark_eV": -6.5, "upper_mark_eV": -1.0}, "N 2p": {"electrons_per_atom": 4.1, "centre_eV": -4.59, "lower_mark_eV": -7.0, "upper_mark_eV": -1.9}}, "states_at_the_fermi_level_per_eV_per_atom": 0.4, "mean_states_per_eV_per_atom_in_ranges_from_the_fermi_level": {"−1.5 to 0 eV": 0.5, "−0.3 to 0 eV": 0.38, "0 to 0.3 eV": 0.31, "0 to 1.5 eV": 0.32}, "shares_at_the_fermi_level_percent": {"Fe 3d": 40, "B 2p": 23, "Y 4d": 19, "N 2p": 11, "the rest": 7}, "states_at_the_fermi_level_per_eV_per_atom_of_its_element": {"Y 4d": 0.3, "Fe 3d": 0.63, "B 2p": 0.38, "N 2p": 0.18}}, "ground_state": {"method": "r²SCAN", "program": "our DFT code", "energy_above_hull_meV_per_atom": 41, "magnetic_order": "antiferromagnetic"}, "notes_on_the_results": {"notes": ["Within 1.5 eV of the Fermi level the density of states, per eV and atom and averaged over about 0.1 eV, is highest (0.86) at the lower end of that range. Within 1.5 eV of the Fermi level it is lowest (0.17) at +0.65 eV."]}, "run_times": {"this_property": ["Our DFT code, r²SCAN single point with density of states (16 atoms, 300 k-points, 1,805-point k-mesh for the density of states, spin-polarised): 34 s on 16 vCPUs (AMD EPYC)."]}}